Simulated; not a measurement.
{"formula": "Ba2In2O5", "space_group": "C2/m", "property": "band gap under pressure", "method": {"name": "r²SCAN, from cells of slightly less and more volume with the shape and atoms relaxed, at 0 K", "program": "dft", "known_error": "In our tests of r²SCAN on nine mostly stiff crystals without moments, the gap's dE/d ln V was on average 1.0 eV from the measured one and its dE/dP 7 meV per GPa, though a soft crystal's error per GPa can be many times that."}, "notes": ["The remaining notes are on the crystal's structure and ground state.", "The gap of an oxide of Zn, Cd, In or tetravalent Sn in r²SCAN is often half the real one."], "caution": "The crystal's structure or ground state is in some doubt; see the notes after the results.", "structure": {"cell": {"a": 11.829, "b": 4.347, "c": 6.357, "beta": 108.98}, "sites": [["Ba", "4i", 0.3905, 0, 0.6743], ["In", "4i", 0.1463, 0, 0.8779], ["O", "2a", 0, 0, 0], ["O", "4i", 0.1527, 0, 0.561], ["O", "4i", 0.3348, 0, 0.0669]], "relaxed_in": "r²SCAN", "starting_structure": "a calculated one from the Alexandria database"}, "values": {"gap_slope_with_pressure_meV_per_GPa": 47.7, "gap_slope_with_log_volume_eV": -3.37, "least_direct_gap_slope_with_log_volume_eV": -2.52, "hydrostatic_bulk_modulus_GPa": 70.6}, "ground_state": {"method": "r²SCAN", "program": "dft", "energy_above_hull_meV_per_atom": 65, "band_gap_eV": 2.32, "magnetic_order": "none"}, "notes_on_the_results": {"notes": ["With 2% less and more volume (steps of 0.02 in ln V), and the shape and atoms relaxed, the pressure changes by +1.49 and −1.34 GPa, which is a bulk modulus of 70.6 GPa. Each 1% of volume changes a by 0.43%, b by −0.08% and c by 0.48%, and the angles too.", "The r²SCAN gap changes by +66 meV when squeezed and by −68 meV when stretched, so dE/d ln V is −3.37 eV and dE/dP is 47.7 meV per GPa.", "The least direct gap changes by +52 meV when squeezed and by −48 meV when stretched, so its dE/d ln V is −2.52 eV and its dE/dP is 35.7 meV per GPa.", "The remaining notes are on the crystal's structure and ground state.", "Another structure of this formula, one from the Materials Project in space group Ima2, lies 63 meV per atom below the crystal."]}, "run_times": {"this_property": ["r²SCAN relaxation in a fixed cell, 7 runs (9 atoms, 288 k-points): from 8 s (1 step) to 17 s (5 steps) on 16 vCPUs, summing to 90 s.", "r²SCAN single point with band energies, 3 runs (9 atoms, 72 k-points, bands at 74 k-points): 8 to 9 s each on 4 vCPUs (AMD EPYC), summing to 26 s.", "Together these used 26 vCPU-minutes."]}}